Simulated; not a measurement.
{"formula": "Cs2CdTiS4", "space_group": "Fddd", "property": "electric field gradients and quadrupole couplings", "method": {"name": "r²SCAN+rVV10", "program": "dft", "known_error": "In our tests on 74 crystals, 83 quadrupole couplings of various elements lay typically 10% from the measured ones, and within 25% four times in five, though small ones can be far off."}, "notes": ["The gradients are for atoms at rest. Vzz is the tensor's principal value of largest size. A coupling is the size of eQVzz/h, for the isotope's tabulated quadrupole moment Q (Stone, IAEA, INDC(NDS)-0833, 2021).", "The remaining notes are on the crystal's structure and ground state.", "The gap in r²SCAN+rVV10 is typically 20 to 30% too narrow, by our tests."], "caution": "Some of these results are doubtful; see the notes after them.", "values": {"sites": {"Cs": {"Vzz_1e21_V_per_m2": 7.47, "asymmetry": 0.75, "isotope": "133Cs", "quadrupole_coupling_size_MHz": 0.619, "highest_NQR_line_MHz": 0.125}, "Cd": {"Vzz_1e21_V_per_m2": -7.81, "asymmetry": 0.24}, "Ti": {"Vzz_1e21_V_per_m2": -0.86, "asymmetry": 0.95, "Vzz_axis": "along b", "isotope": "49Ti", "quadrupole_coupling_size_MHz": 5.12, "highest_NQR_line_MHz": 0.991}, "S": {"Vzz_1e21_V_per_m2": 5.88, "asymmetry": 0.25, "isotope": "33S", "quadrupole_coupling_size_MHz": 9.86, "highest_NQR_line_MHz": 4.98}}}, "structure": {"origin_choice": 2, "cell": {"a": 5.975, "b": 13.914, "c": 24.351}, "sites": [["Cs", "16g", 0.125, 0.125, 0.3012], ["Cd", "8a", 0.125, 0.125, 0.125], ["Ti", "8b", 0.125, 0.125, 0.625], ["S", "32h", 0.094, 0.2786, 0.8218]], "relaxed_in": "r²SCAN+rVV10", "starting_structure": "a calculated one from the Alexandria database"}, "ground_state": {"method": "r²SCAN+rVV10", "program": "dft", "energy_above_hull_meV_per_atom": 32, "magnetic_order": "none"}, "notes_on_the_results": {"notes": ["Where the asymmetry is near 1, Vzz's sign and axis say little."]}, "run_times": {"this_property": ["r²SCAN+rVV10 single point with electric field gradients (16 atoms, 80 k-points): 17 s on 16 vCPUs (AMD EPYC)."]}}